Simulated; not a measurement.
{"formula": "Pt5GaSb", "space_group": "P4/mmm", "property": "orbital make-up of the electronic states", "method": {"name": "r²SCAN, with Löwdin's projections of the states", "program": "our DFT code", "known_error": "In our tests on 61 crystals, our DFT code and VASP agreed within 0.05 eV on a centre and 1 point on a share nine times in ten, but another choice of orbitals often changes a share by 10 to 60% of itself, and typically moves a centre by 0.1 eV, or by 0.3 for an early metal's d and 0.7 for a metal's p."}, "notes": ["Our DFT code projects the states on free atoms' orbitals, made orthogonal by Löwdin's method, and our own script averages over energy, so counts and shares are approximate.", "A shell's centre is the mean energy of the middle 80% of its filled states, over all its element's atoms, and its marks are the means around their 10% and 90% points. Its count includes its share of the bonds, so a formally empty shell has one too.", "Energies are from the Fermi level, and states are counted down to −12 eV, or −17 for Ga 4s, Ga 4p, Sb 5s and Sb 5p. A shell may have gaps between its marks, so its centre is a mean and needn't be a level. Weight in a distant band can pull a mark far out, and the centre too.", "Densities of states are of both spins, and are converged to about 5%, except beside narrow peaks and in dips. Those at the Fermi level are averaged over about 0.1 eV, so beside a steep edge they take in its tail.", "The rest of the states lies in shells that aren't named, such as most elements' outer s, or in no orbital, as between the atoms. Most metals' empty p shells aren't projected on, so their neighbours' counts and shares take in part of that weight.", "These states are calculated without spin–orbit coupling, which would split Pt 5d and Sb 5p."], "structure": {"cell": {"a": 3.967, "c": 7.469}, "sites": [["Pt", "1a", 0, 0, 0], ["Pt", "4i", 0, 0.5, 0.2562], ["Ga", "1c", 0.5, 0.5, 0], ["Sb", "1b", 0, 0, 0.5]], "relaxed_in": "r²SCAN", "starting_structure": "a calculated one from the Alexandria database"}, "values": {"filled_shells": {"Pt 5d": {"electrons_per_atom": 9.0, "centre_eV": -3.51, "lower_mark_eV": -6.0, "upper_mark_eV": -1.3}, "Ga 4s": {"electrons_per_atom": 1.2, "centre_eV": -7.46, "lower_mark_eV": -9.7, "upper_mark_eV": -1.1}, "Ga 4p": {"electrons_per_atom": 2.1, "centre_eV": -5.1, "lower_mark_eV": -7.8, "upper_mark_eV": -1.7}, "Sb 5s": {"electrons_per_atom": 1.5, "centre_eV": -10.85, "lower_mark_eV": -12.1, "upper_mark_eV": -4.5}, "Sb 5p": {"electrons_per_atom": 3.3, "centre_eV": -4.81, "lower_mark_eV": -7.4, "upper_mark_eV": -1.2}}, "states_at_the_fermi_level_per_eV_per_atom": 0.15, "mean_states_per_eV_per_atom_in_ranges_from_the_fermi_level": {"−1.5 to 0 eV": 0.65, "−0.3 to 0 eV": 0.21, "0 to 0.3 eV": 0.17, "0 to 1.5 eV": 0.4}, "shares_at_the_fermi_level_percent": {"Pt 5d": 80, "Ga 4p": 10, "Sb 5p": 4, "Sb 5s": 1, "the rest": 5}, "states_at_the_fermi_level_per_eV_per_atom_of_its_element": {"Pt 5d": 0.16, "Ga 4s": 0.005, "Ga 4p": 0.1, "Sb 5s": 0.006, "Sb 5p": 0.039}}, "ground_state": {"method": "r²SCAN", "program": "our DFT code", "energy_above_hull_meV_per_atom": 8, "magnetic_order": "none"}, "notes_on_the_results": {"notes": ["Within 1.5 eV of the Fermi level the density of states, per eV and atom and averaged over about 0.1 eV, is highest (1.11) at −1.20 eV. Within 1.5 eV of the Fermi level it is lowest (0.14) at +0.05 eV."]}, "run_times": {"this_property": ["Our DFT code, r²SCAN single point with density of states (7 atoms, 405 k-points, 2,601-point k-mesh for the density of states): 44 s on 4 vCPUs (AMD EPYC)."]}}